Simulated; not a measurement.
{"series": "Guests making the same hops into vacancies of amorphous Cu₅₀Zr₅₀, in which only the guest changes", "guest": "Sn", "host": "amorphous Cu₅₀Zr₅₀", "what": "One Sn atom on a site of Cu or Zr, hopping into a vacancy of that site's element beside it. A real glass needn't diffuse by vacancies, which can close up, above all when it's warm.", "method": "Plane-wave PAW DFT in our DFT code, in neutral cells at the host's own lattice, with a Gaussian smearing of 0.1 eV and no vibrational terms. r²SCAN relaxed the atoms to about 0.025 eV/Å, and ran climbing-image elastic bands to 0.06, at the one k-point (¼, ¼, ¼) and without the program's default test that a top has only one unstable direction. Its energies are single points with a search for lower electronic states, on a shifted 2×2×2 mesh, with a smooth cutoff centred on 510 eV, and are extrapolated to no smearing. PBEsol and RPBE have the same structures, scaled to the host's volume in that functional, with no relaxation or search of their own, so a very low barrier can come out negative. They start from r²SCAN's state, or for a foreign guest from V to Ni afresh, with a moment on it.", "search": "The learned potential PET-MAD-S 1.6 tried 96 random vacancies, each with up to three of its nearest like atoms. 54 stayed open at both ends of a hop with a barrier, and each took its easiest such hop. r²SCAN ran 12 of them for the host's own atom, and these are among those that it confirmed. So they aren't a fair sample of all its sites, and probably favour that atom over a guest. A guest starts from that atom's band. The potential also relaxed three bowed paths for it, and r²SCAN ran the lowest that went another way, if that was about as low. Other neighbours' hops, and the vacancy's way back round the guest, weren't tried.", "definitions": "The substitution energy is that of exchanging a host atom for the guest, with both elements as reservoirs. It and the binding count from any lower state to which the host relaxed once its atom was put back (host_settled_by_eV). A vacancy's formation energy is against its own element too. The binding is positive where the guest makes the vacancy cheaper to form. The barrier is the path's top over its start. The activation over the host's own atom is the guest's barrier, less that atom's on the same hop and less the binding. An element's reference is its crystal, relaxed in each functional: white (β) Sn; face-centred cubic Cu; hexagonal close-packed Zr. A rate is (kT/h) exp(−barrier/kT), with that prefactor assumed, for a guest that is already at the start. It ignores the hop back, and so is no rate of diffusion. Neighbours lie within 0.45 Å of the sum of the two covalent radii. Charges and volumes are Bader's, and are null where the program warned of unstable basins at or beside the guest, and for Be, whose charges proved erratic. Moments are Hirshfeld's, and in a host that is otherwise no magnet a small one on the cell alone may be an artefact. atoms_near lists those within 3.6 Å of the guest, by their x, y and z from it in Å. band is at the one k-point, and gives each image's distance of the guest from its start in Å, and its energy in eV. Of the other bands, an unfinished one was usually stopped as too high, so its top is no saddle, and one to no well ends under 0.05 eV below its top. band's_warnings are the program's own codes. estimated_change_at_a_relaxed_volume_eV comes from the pressures and the bulk modulus, and isn't included in any value.", "lab_check": "This missed its check. In 14 cases in glasses of metals alone, changes between guests in the main method's mean activation over the host's own atom were set against those in measured activation energies of diffusion (Hahn et al., 1987; Dörner and Mehrer, 1991; Sharma et al., 1994; Faupel et al., 2003). They were off by a mean of 0.28 eV, or 99% of their measured size, and 3 of the 6 over 0.3 eV had the right sign. No barrier, binding, substitution energy or vacancy's energy was checked by itself.", "known_errors": "Sites differ, and one guest's barriers in one host scatter by a median 60% of their mean. A missed path leaves a barrier too high. Twice as many bowed paths from another seed moved 48 barriers by a mean of 0.000 eV (0.0% of their mean size). Going from the one k-point to the mesh moved 1309 barriers of voids and vacancies by a mean of 0.05 eV (5% of their mean size), and a 3×3×3 mesh then moved 16 voids' barriers by a mean of 0.02 eV (1% of their mean size). VASP's r²SCAN, on the same structures, differed from 23 barriers by a mean of 0.005 eV (0.5% of their mean size). The test of a top's order left 13 voids' barriers unchanged, 12 of them in metallic glasses. Three more, in trial cells of nitrides, gave no comparison, as the repeat found a lower start. No larger cell was tried.", "the_host": {"cells": "3 periodic cells with no surface, chosen from four or five for a low energy and no strong Bragg peak, though so small a cell can be partly ordered or demixed. Learned potentials quenched them from the melt (NEP89, under 1 GPa, at about 1 and 6 K/ps). The learned PET-MAD-S 1.6 annealed each briefly and kept whichever of 530 or more local disturbances, swaps of unlike atoms among them, lowered it, and r²SCAN relaxed it to about zero stress. Such a glass can still settle further, and a deposited film can be more porous, less pure or crystalline.", "atoms_in_a_cell": {"Cu": 50, "Zr": 50}, "in_r²SCAN_without_spin": {"density_g_cm3": 7.39, "one_cell's_rough_bulk_modulus_GPa": 120, "states_at_the_Fermi_level_per_eV_and_atom": 0.82}}, "over_the_hops": {"on_Cu_sites": {"substitution_energy_eV": {"count": 3, "mean": {"r²SCAN": -0.48, "PBEsol": -0.38, "RPBE": -0.34}, "r²SCAN's_range": [-0.96, -0.05], "r²SCAN's_standard_error": 0.27, "methods'_agreement_beyond_0.05_eV": {"on_each_member's_sign": {"agree": 2, "disagree": 0, "too_close_to_tell": 1}, "on_each_pair's_order": {"agree": 3, "disagree": 0}}}, "binding_to_the_vacancy_eV": {"count": 1, "mean": {"r²SCAN": 0.57, "PBEsol": 0.56, "RPBE": 0.55}, "methods'_agreement_beyond_0.05_eV": {"on_each_member's_sign": {"agree": 1, "disagree": 0}}}, "barrier_eV": null, "activation_over_the_host's_own_atom_eV": null}, "on_Zr_sites": {"substitution_energy_eV": {"count": 1, "mean": {"r²SCAN": -0.59, "PBEsol": -0.58, "RPBE": -0.45}, "methods'_agreement_beyond_0.05_eV": {"on_each_member's_sign": {"agree": 1, "disagree": 0}}}, "binding_to_the_vacancy_eV": {"count": 1, "mean": {"r²SCAN": 0.11, "PBEsol": -0.03, "RPBE": 0.05}, "methods'_agreement_beyond_0.05_eV": {"on_each_member's_sign": {"agree": 0, "disagree": 0, "too_close_to_tell": 1}}}, "barrier_eV": {"count": 1, "mean": {"r²SCAN": 0.5, "PBEsol": 0.48, "RPBE": 0.44}, "methods'_agreement_beyond_0.05_eV": {"on_each_member's_sign": {"agree": 1, "disagree": 0}}}, "activation_over_the_host's_own_atom_eV": {"count": 1, "mean": {"r²SCAN": 0.12, "PBEsol": 0.25, "RPBE": 0.1}, "methods'_agreement_beyond_0.05_eV": {"on_each_member's_sign": {"agree": 1, "disagree": 0}}}}}, "hops": [{"hop": 1, "cell": 1, "between_sites_of": "Cu", "no_barrier": "From both sites the guest relaxed to within 1 Å of one place, so it makes no hop between them.", "substitution_energy_eV": {"r²SCAN": -0.05, "PBEsol": 0.0, "RPBE": 0.0}, "binding_to_the_vacancy_eV": {"r²SCAN": 0.57, "PBEsol": 0.56, "RPBE": 0.55}, "barrier_of_the_host's_own_atom_eV": {"r²SCAN": 0.57, "PBEsol": 0.59, "RPBE": 0.5}, "vacancy's_formation_energy_with_no_guest_eV": {"r²SCAN": 0.63, "PBEsol": 0.57, "RPBE": 0.49}, "in_r²SCAN": {"with_no_vacancy": {"distance_from_the_site_Å": 0.1, "neighbours": {"Cu": {"count": 4, "shortest_Å": 2.51, "mean_Å": 2.69}, "Zr": {"count": 6, "shortest_Å": 2.89, "mean_Å": 2.94}}, "charge_e": -0.88, "volume_Å³": 23.5, "moment_μB": 0.0}, "at_the_start": {"neighbours": {"Cu": {"count": 4, "shortest_Å": 2.77, "mean_Å": 2.89}, "Zr": {"count": 6, "shortest_Å": 2.88, "mean_Å": 3.0}}, "charge_e": null, "moment_μB": 0.0, "atoms_near": "Cu -0.08 1.26 -2.47; Zr 2.25 -1.78 0.28; Zr -2.41 1.16 -1.16; Cu -2.25 0.79 1.67; Cu 2.21 0.75 1.77; Zr 1.71 2.31 -0.58; Cu -0.82 -2.40 -1.50; Zr -2.24 -1.84 0.81; Zr 0.05 -1.14 2.85; Zr -0.08 2.12 2.40; Cu -1.37 3.23 0.33; Zr 2.27 -0.25 -2.78"}}}, {"hop": 2, "cell": 1, "between_sites_of": "Zr", "barrier_eV": {"r²SCAN": 0.5, "PBEsol": 0.48, "RPBE": 0.44}, "end_over_start_eV": {"r²SCAN": 0.07, "PBEsol": 0.01, "RPBE": 0.06}, "substitution_energy_eV": {"r²SCAN": -0.59, "PBEsol": -0.58, "RPBE": -0.45}, "binding_to_the_vacancy_eV": {"r²SCAN": 0.11, "PBEsol": -0.03, "RPBE": 0.05}, "activation_over_the_host's_own_atom_eV": {"r²SCAN": 0.12, "PBEsol": 0.25, "RPBE": 0.1}, "barrier_of_the_host's_own_atom_eV": {"r²SCAN": 0.26, "PBEsol": 0.25, "RPBE": 0.29}, "vacancy's_formation_energy_with_no_guest_eV": {"r²SCAN": 2.32, "PBEsol": 2.31, "RPBE": 2.01}, "log10_of_the_hop's_rate_per_s": {"100 °C": {"r²SCAN": 6.2, "PBEsol": 6.4, "RPBE": 7.0, "spread": 0.8}, "400 °C": {"r²SCAN": 9.4, "PBEsol": 9.6, "RPBE": 9.9, "spread": 0.5}}, "in_r²SCAN": {"with_no_vacancy": {"distance_from_the_site_Å": 0.1, "neighbours": {"Cu": {"count": 5, "shortest_Å": 2.7, "mean_Å": 2.78}, "Zr": {"count": 7, "shortest_Å": 3.04, "mean_Å": 3.2}}, "charge_e": -0.54, "volume_Å³": 23.7, "moment_μB": 0.0}, "at_the_start": {"neighbours": {"Cu": {"count": 5, "shortest_Å": 2.72, "mean_Å": 2.78}, "Zr": {"count": 6, "shortest_Å": 3.09, "mean_Å": 3.2}}, "charge_e": -0.48, "volume_Å³": 25.7, "moment_μB": 0.0, "cell's_moment_μB": 1.0}, "at_the_top": {"neighbours": {"Cu": {"count": 4, "shortest_Å": 2.6, "mean_Å": 2.71}, "Zr": {"count": 3, "shortest_Å": 2.98, "mean_Å": 3.05}}, "charge_e": -0.3, "volume_Å³": 26.7, "moment_μB": 0.0, "cell's_moment_μB": 0.7}, "moving_most_across_the_top": "the guest", "at_the_end": {"neighbours": {"Cu": {"count": 6, "shortest_Å": 2.64, "mean_Å": 2.8}, "Zr": {"count": 6, "shortest_Å": 3.08, "mean_Å": 3.21}}, "charge_e": -0.39, "volume_Å³": 23.8, "moment_μB": 0.0}, "jump_Å": 2.81, "neighbours_left_behind": 7, "other_atoms_that_moved_over_1_Å": [], "band": [[0.0, 0.0], [0.2, 0.05], [0.8, 0.32], [1.5, 0.49], [2.3, 0.35], [2.7, 0.27], [2.8, 0.21]], "other_bands'_tops_eV": ["0.49"], "moved_with_spin": false, "rise_in_the_cell's_pressure_from_start_to_top_GPa": 0.08, "estimated_change_at_a_relaxed_volume_eV": {"barrier": 0.0}}}, {"hop": 3, "cell": 2, "between_sites_of": "Cu", "no_barrier": "Beside this guest, a host atom (Zr) moved into the vacancy, so the guest doesn't make this hop.", "no_binding": "The vacancy didn't stay open beside this guest.", "substitution_energy_eV": {"r²SCAN": -0.96, "PBEsol": -0.86, "RPBE": -0.78}, "barrier_of_the_host's_own_atom_eV": {"PBEsol": 1.83}, "vacancy's_formation_energy_with_no_guest_eV": {"PBEsol": 1.41, "RPBE": 1.33}, "in_r²SCAN": {"with_no_vacancy": {"distance_from_the_site_Å": 0.0, "neighbours": {"Cu": {"count": 1, "shortest_Å": 2.67, "mean_Å": 2.67}, "Zr": {"count": 9, "shortest_Å": 2.89, "mean_Å": 2.99}}, "charge_e": null, "moment_μB": 0.0, "cell's_moment_μB": 2.3}, "at_the_start": {"neighbours": {"Cu": {"count": 2, "shortest_Å": 2.56, "mean_Å": 2.71}, "Zr": {"count": 9, "shortest_Å": 2.93, "mean_Å": 3.05}}, "charge_e": -1.42, "volume_Å³": 27.3, "moment_μB": 0.0, "cell's_moment_μB": 1.4, "atoms_near": "Cu -2.17 1.18 -0.66; Cu 0.11 2.56 -1.27; Zr 2.37 -1.44 0.95; Zr -2.12 -1.82 -1.03; Zr 0.87 -2.10 -1.93; Zr 1.73 2.26 0.94; Zr 2.52 0.52 -1.65; Zr 0.69 0.06 3.00; Zr -2.51 -0.19 1.83; Zr -0.43 -2.56 1.72; Zr -0.59 0.57 -3.06"}}}, {"hop": 4, "cell": 3, "between_sites_of": "Cu", "no_barrier": "From both sites the guest relaxed to within 1 Å of one place, so it makes no hop between them.", "no_binding": "The guest's places with and without the vacancy are 2.1 Å apart, so the difference between two sites would count as binding.", "doubts": ["At the start, the guest lies over 1 Å from its place in the hop of the host's own atom."], "substitution_energy_eV": {"r²SCAN": -0.42, "PBEsol": -0.28, "RPBE": -0.23}, "barrier_of_the_host's_own_atom_eV": {"r²SCAN": 0.12, "PBEsol": 0.07, "RPBE": 0.08}, "in_r²SCAN": {"with_no_vacancy": {"distance_from_the_site_Å": 0.2, "neighbours": {"Cu": {"count": 3, "shortest_Å": 2.52, "mean_Å": 2.61}, "Zr": {"count": 7, "shortest_Å": 2.81, "mean_Å": 2.96}}, "charge_e": -1.23, "volume_Å³": 24.8, "moment_μB": 0.0, "cell's_moment_μB": 2.0}, "at_the_start": {"neighbours": {"Cu": {"count": 4, "shortest_Å": 2.68, "mean_Å": 2.78}, "Zr": {"count": 7, "shortest_Å": 2.97, "mean_Å": 3.03}}, "charge_e": null, "moment_μB": 0.0, "cell's_moment_μB": 1.4}}}], "run_times": ["r²SCAN relaxations and elastic bands in our DFT code, for a hop into a vacancy, 6 runs (99 atoms): 20 to 58 s each on one H100.", "searches for lower electronic states, and single points in r²SCAN, PBEsol and RPBE, in our DFT code, 6 runs (99 to 100 atoms): 63 to 304 s each on one H200.", "a search for paths on the learned potential PET-MAD-S 1.6, 4 runs (99 atoms): 62 to 807 s each on 4 vCPUs (AMD EPYC, Intel Xeon).", "searches for lower electronic states, and single points in r²SCAN, PBEsol and RPBE, in our DFT code, 9 runs (99 to 100 atoms): 44 to 228 s each on one H100.", "r²SCAN relaxations in our DFT code, of a guest on the host's site, 4 runs (100 atoms): 184 to 255 s each on 8 vCPUs (AMD EPYC, AMD EPYC 9755, Intel Xeon).", "r²SCAN relaxations and elastic bands in our DFT code, for a hop into a vacancy, 2 runs (99 atoms): 30 to 34 s each on one H200.", "r²SCAN relaxation of an element's crystal in our DFT code, 3 runs (1 to 2 atoms): 9 to 33 s each on 8 vCPUs (AMD EPYC).", "PBEsol relaxation of an element's crystal in our DFT code, 3 runs (1 to 2 atoms): 7 to 26 s each on 8 vCPUs (AMD EPYC).", "RPBE relaxation of an element's crystal in our DFT code, 3 runs (1 to 2 atoms): 8 to 28 s each on 8 vCPUs (AMD EPYC)."]}